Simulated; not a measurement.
{"formula": "La4N2Se3", "space_group": "C2/c", "property": "point defect", "of": {"defect": "N on Se's site", "site": ["Se", "4e", 0, 0.4031, 0.25]}, "method": {"name": "HSE06 supercell at one k-point, with the atoms held where r²SCAN+rVV10 left them after a search in PBEsol, and corrected for its size", "program": "VASP 6.6.1, with our DFT code for the band gap and the permittivities, and pydefect 0.10.1 for the correction"}, "notes": ["Charges from +3 to −1 were calculated, in a supercell of 54 atoms whose images lie 10.3 Å apart. There, at one mean-value k-point, away from Γ, VASP relaxed 19 defect structures with PBEsol, and then, with r²SCAN+rVV10, the best at each charge that the defect held. A relaxation stops, often at its first step in the second functional, once it is predicted to gain under 4 meV more in the first or 8 meV in the second, and that gain is counted. One that runs out of steps may have up to 50 meV left. The size correction (after Kumagai and Oba) uses a static permittivity of 15 to 23 by axis. Of two sites it is on the one that is lowest at a charge of −1, by 0.18 eV in PBEsol. Its other charges were started only there, and on another site its levels may differ.", "VASP then ran HSE06 on six of the defect's structures and on the perfect cell, with the atoms held. Those are the states that were stable in r²SCAN or might become so, and the hybrid hasn't tested any other charge. The valence-band top is the perfect cell's highest level, moved by r²SCAN's step from its k-point to the true top, and the gap of 2.4 eV is HSE06's by our DFT code.", "Only the nearest neighbours are listed, so longer bonds may be left out.", "The remaining notes are on the crystal's structure and ground state.", "The gap in r²SCAN+rVV10 is typically 20 to 30% too narrow, by our tests."], "caution": "Some of these results are doubtful; see the notes after them.", "values": {"host_band_gap_eV": 2.39, "stable_charges": [3, 1, -1], "transition_levels": [{"charges": "+3/+1", "above_valence_band_eV": 0.76, "below_conduction_band_eV": 1.63}, {"charges": "+1/-1", "above_valence_band_eV": 1.08, "below_conduction_band_eV": 1.31}]}, "structure": {"cell": {"a": 13.347, "b": 10.342, "c": 6.57, "beta": 89.96}, "sites": [["La", "8f", 0.1255, 0.1816, 0.0295], ["La", "8f", 0.1647, 0.422, 0.5741], ["N", "8f", 0.2058, 0.3745, 0.9164], ["Se", "4e", 0, 0.4031, 0.25], ["Se", "8f", 0.1162, 0.1308, 0.5356]], "relaxed_in": "r²SCAN+rVV10", "starting_structure": "a calculated one from the Materials Project"}, "ground_state": {"method": "r²SCAN+rVV10", "program": "our DFT code", "energy_above_hull_meV_per_atom": 0, "magnetic_order": "none"}, "notes_on_the_results": {"notes": ["As the Fermi level rises through the gap, the defect's charge goes from +3 to +1, then −1. (+3/+1) lies 0.76 eV above the valence-band top and 1.63 eV below the conduction-band bottom. It takes more than one electron at once (negative U), and there the charge +2 lies 0.36 eV higher. (+1/−1) lies 1.08 eV above the valence-band top and 1.31 eV below the conduction-band bottom. It takes more than one electron at once (negative U), and there the charge 0 lies 0.31 eV higher.", "Counting from the valence-band top, the study from r²SCAN+rVV10's energies, in the same gap, has (+3/+1) at 0.71 eV; (+1/−1) at 0.88 eV.", "At a charge of −1, it has 4 La at 2.37 to 3.15 Å, 2 N at 3.51 to 3.54 Å and 1 Se at 3.91 Å, where Se had 6 La at 3.07 to 3.19 Å, 2 N at 3.53 Å and 2 Se at 3.72 Å (of which 2 La are now 3.52 to 3.61 Å away and 1 Se is now 4.11 Å away), and lies 0.5 Å off the site. At a charge of +1, it has 2 Se at 1.95 to 3.72 Å, 3 La at 2.44 to 2.63 Å and 1 N at 3.69 Å, where Se had 6 La at 3.07 to 3.19 Å, 2 N at 3.53 Å and 2 Se at 3.72 Å (of which 3 La are now 4.15 to 4.53 Å away and 1 N is now 3.85 Å away), and lies 1.8 Å off the site. At a charge of +3, it has 3 La at 2.32 to 2.54 Å, 1 N at 3.09 Å and 1 Se at 3.59 Å, where Se had 6 La at 3.07 to 3.19 Å, 2 N at 3.53 Å and 2 Se at 3.72 Å (of which 3 La are now 3.43 to 3.89 Å away, 1 N is now 4.23 Å away and 1 Se is now 4.04 Å away), and lies 0.9 Å off the site, and 2 N atoms have moved 0.9 to 1.0 Å off their sites, and two N have formed a bond of 1.27 Å.", "At a charge of +3, HSE06 leaves a force of 1.7 eV/Å, net of any in the perfect cell, on an atom, so that state might gain up to some tenths of an eV by relaxing.", "Much of the conduction-band bottom lies on La, whose 4f levels r²SCAN+rVV10 misplaces, so the defect's levels are less sure than usual.", "Another form of this crystal is 2 meV per atom lower, so this one may be unstable to a distortion that this supercell can't hold."], "on_the_method": {"known_error": "This sort of defect wasn't checked systematically, but donors' levels deeper than 0.1 eV were 0.3 eV from measured ones on average, and anion vacancies' 0.5 eV."}}, "run_times": {"this_property": ["Our DFT code, r²SCAN single point (18 atoms, 24 k-points): 17 s on 4 vCPUs (AMD EPYC).", "Our DFT code, r²SCAN single point (18 atoms, 90 k-points): 15 s on 16 vCPUs (AMD EPYC).", "Our DFT code, r²SCAN single point with band energies, 3 runs (18 atoms, 24 k-points): from 12 s (bands at 63 k-points) to 19 s (bands at 66 k-points) on 16 vCPUs, summing to 46 s.", "Our DFT code, r²SCAN single point with band energies (18 atoms, 24 k-points, bands at 15 k-points): 21 s on 4 vCPUs (AMD EPYC).", "Our DFT code, HSE06 single point with band energies (18 atoms, 36 k-points, bands at 5 k-points): 4.5 min on 32 vCPUs (AMD EPYC).", "Our DFT code, r²SCAN single point with band energies (18 atoms, 50 k-points, bands at 4 k-points): 31 s on 4 vCPUs (AMD EPYC).", "Our DFT code, r²SCAN DFPT Γ-point phonons, permittivity and Born charges with their ground state (18 atoms, 32 k-points, further k-points of its own for the field's response): 83 s on 16 vCPUs (AMD EPYC).", "pydefect, finite-size charge corrections, 33 runs: 2 to 5 s each on 4 vCPUs, summing to 89 s.", "Its runs, timed or not, include those on the perfect crystal, and the semilocal search for the defect's structures."]}}